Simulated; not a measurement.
{"formula": "CaAgPO4", "space_group": "Cmcm", "property": "effective masses", "method": {"name": "r²SCAN without spin–orbit coupling or phonons, as the bare bands' conductivity masses, averaged over each edge's carriers at 300 K", "program": "The DFT code and BoltzTraP2 26.3.1", "known_error": "In our tests against HSE06 with spin–orbit coupling, r²SCAN's mean masses were 8% off for the electrons of 12 semiconductors and 13% off for the holes of nine, which were mostly too light."}, "notes": ["A carrier's mass is the harmonic mean over directions.", "The distance to the next band is the least at one k-point, among the states within 0.1 eV of the edge.", "Coordinates of k are in the reciprocal axes of the conventional cell.", "The remaining notes are on the crystal's structure and ground state.", "r²SCAN puts Cu's and Ag's filled d levels too high, so such a compound's gap is typically 0.8 to 1.5 eV too narrow, and can close."], "values": {"electron_mass_mₑ": 0.44, "electron_masses_by_direction_mₑ": {"along c": 0.36, "along b": 0.47, "along a": 0.54}, "electron_density_of_states_mass_mₑ": 0.45, "effective_density_of_conduction_states_at_300_K_per_cm3": 7.5e+18, "conduction_bottom_at": "Γ", "distance_to_the_next_conduction_band_eV": 2.06, "hole_mass_mₑ": 1.6, "hole_masses_by_direction_mₑ": {"along c": 0.8, "along b": 2.5, "along a": 6.1}, "hole_density_of_states_mass_mₑ": 5.9, "effective_density_of_valence_states_at_300_K_per_cm3": 3.6e+20, "valence_top_at": "near k = (0.15, 1, 0.5)", "distance_to_the_next_valence_band_eV": 0.0}, "structure": {"cell": {"a": 5.625, "b": 9.147, "c": 6.992}, "sites": [["Ag", "4c", 0, 0.3144, 0.25], ["Ca", "4a", 0, 0, 0], ["P", "4c", 0, 0.6554, 0.25], ["O", "8f", 0, 0.2467, 0.5721], ["O", "8g", 0.2236, 0.5541, 0.25]], "relaxed_in": "r²SCAN", "starting_structure": "a calculated one, made by putting other elements into a structure from the Materials Project or the Crystallography Open Database and relaxing it with the learned potential PET-OMat"}, "ground_state": {"method": "r²SCAN", "program": "dft", "energy_above_hull_meV_per_atom": 21, "magnetic_order": "none"}, "notes_on_the_results": {"notes": ["Two bands meet at the valence top."]}, "run_times": {"this_property": ["r²SCAN single point with band energies, 2 runs (14 atoms, 60 k-points): 16 s (bands at 37 k-points) and 19 s (bands at 63 k-points) on 4 vCPUs (AMD EPYC).", "r²SCAN single point with band energies, 4 runs (14 atoms, 60 k-points): from 15 s (bands at 290 k-points) to 32 s (bands at 320 k-points) on 16 vCPUs (AMD EPYC), summing to 89 s.", "BoltzTraP2, band interpolation and Boltzmann transport (14 atoms, 5 bands, 600 irreducible k-points): 40 s on 4 vCPUs (AMD EPYC).", "Together these used 29 vCPU-minutes."]}}